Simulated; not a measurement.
{"formula": "FrP3O8", "space_group": "P-3", "property": "band gap", "method": {"name": "HSE06, without phonons or spin–orbit coupling, but for the values that name the coupling", "program": "dft"}, "notes": ["The change that spin–orbit coupling makes to the gap is from HSE06 made self-consistent with it.", "The remaining notes are on the crystal's structure and ground state.", "Nearly all the compounds of Fr from which the hull is built are copies of like elements' compounds, so a missing competing phase is likelier than usual."], "values": {"band_gap_eV": 6.91, "gap_type": "indirect", "valence_top_at": "A", "conduction_bottom_at": "Γ", "least_direct_gap_eV": 7.02, "least_direct_gap_at": "Γ", "band_gap_with_spin_orbit_eV": 6.85, "least_direct_gap_with_spin_orbit_eV": 7.01}, "structure": {"cell": {"a": 4.558, "c": 9.474}, "sites": [["Fr", "1a", 0, 0, 0], ["P", "1b", 0, 0, 0.5], ["P", "2d", "1/3", "2/3", 0.3364], ["O", "2d", "1/3", "2/3", 0.1803], ["O", "6g", 0.0479, 0.3218, 0.3954]], "relaxed_in": "r²SCAN", "starting_structure": "a guess, made by putting other elements into another crystal's structure, with its cell estimated from like compounds, by learned potentials and a fit to DFT's volumes"}, "ground_state": {"method": "r²SCAN", "program": "dft", "energy_above_hull_meV_per_atom": 5, "band_gap_eV": 5.76, "band_gap_with_spin_orbit_eV": 5.72, "magnetic_order": "none"}, "notes_on_the_results": {"on_the_method": {"known_error": "In our tests on 19 crystals other than halides to which it gave over 6 eV, HSE06 missed the measured gap, mostly an edge of absorption, by 0.65 eV on average, and was usually too narrow."}}, "run_times": {"this_property": ["HSE06 single point (12 atoms, 32 k-points): 6 s on 16 vCPUs (Intel Xeon).", "HSE06+SOC single point (12 atoms, 32 k-points): 3.2 min on 16 vCPUs (Intel Xeon).", "Together these used 54 vCPU-minutes."]}}